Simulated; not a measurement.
{"formula": "Sn4Te5", "space_group": "P-3m1", "property": "band gap", "method": {"name": "HSE06, without phonons or spin–orbit coupling, but for the values that name the coupling", "program": "dft", "known_error": "In our tests HSE06 closed several narrow gaps, of up to 0.3 eV, and an optical one of 0.75 eV. A zero can also be false where the real crystal has a lower symmetry."}, "notes": ["The calculation keeps the crystal's symmetry, so it could miss a gap that needs orbitals or charges to order, or atoms to pair."], "structure": {"cell": {"a": 4.335, "c": 17.593}, "sites": [["Sn", "2c", 0, 0, 0.3256], ["Sn", "2d", "1/3", "2/3", 0.1074], ["Te", "1a", 0, 0, 0], ["Te", "2d", "1/3", "2/3", 0.4159], ["Te", "2d", "1/3", "2/3", 0.794]], "relaxed_in": "r²SCAN+rVV10", "starting_structure": "a guess, made by putting other elements into another crystal's structure, and relaxing or resizing it with learned potentials"}, "values": {"band_gap_eV": 0.0, "band_gap_with_spin_orbit_eV": 0.0}, "ground_state": {"method": "r²SCAN+rVV10", "program": "dft", "energy_above_hull_meV_per_atom": 0, "band_gap_eV": 0.0, "band_gap_with_spin_orbit_eV": 0.0, "magnetic_order": "none"}, "notes_on_the_results": {"notes": ["When HSE06 is made self-consistent with spin–orbit coupling, there is still no gap."]}, "run_times": {"this_property": ["HSE06 single point with band energies (9 atoms, 72 k-points, bands at 6 k-points): 2.1 min on 16 vCPUs (AMD EPYC).", "r²SCAN+SOC single point with band energies (9 atoms, 144 k-points, with a search for the band edges over many further k-points): 23 s on 16 vCPUs (AMD EPYC).", "HSE06+SOC single point with band energies (9 atoms, 72 k-points, bands at 2 k-points): 6.1 min on 32 vCPUs (AMD EPYC).", "r²SCAN single point, 2 runs (9 atoms): 11 s (36 k-points) and 27 s (441 k-points) on 4 vCPUs (AMD EPYC).", "r²SCAN single point with band energies (9 atoms, 225 k-points, bands at 111 k-points): 13 s on 16 vCPUs (AMD EPYC).", "Together these used 4.0 vCPU-hours."]}}